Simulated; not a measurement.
{"formula": "Hf6InSn", "space_group": "Pm-3", "property": "magnetic moments under pressure", "method": {"name": "r²SCAN, from cells of slightly less and more volume with the shape and atoms relaxed, at 0 K", "program": "dft", "known_error": "In our tests of r²SCAN on three strongly magnetic metals, the net moment's fall with pressure was within 12% of the measured one in two of them, but three times too small in YFe₂, and in 29 crystals whose d ln m/d ln V was 1 or more, another meta-GGA found no magnetic order in half, and typically differed by a factor of two in the rest."}, "notes": ["The values leave out spin–orbit coupling."], "caution": "The crystal's structure or ground state is in some doubt; see the notes after the results.", "structure": {"cell": {"a": 5.572}, "sites": [["Hf", "6f", 0.2495, 0, 0.5], ["In", "1a", 0, 0, 0], ["Sn", "1b", 0.5, 0.5, 0.5]], "relaxed_in": "r²SCAN", "starting_structure": "a calculated one from the Alexandria database"}, "values": {"log_moment_slope_with_log_volume": -0.77, "hydrostatic_bulk_modulus_GPa": 113}, "ground_state": {"method": "r²SCAN", "program": "dft", "energy_above_hull_meV_per_atom": 43, "magnetic_order": "ferromagnetic", "kind_of_order_is_decided_in_this_method": false}, "notes_on_the_results": {"notes": ["With 2% less and more volume (steps of 0.02 in ln V), and the shape and atoms relaxed, in the same magnetic order, the pressure changes by +2.35 and −2.17 GPa, which is a bulk modulus of 113 GPa.", "The integral of the spin density's size, which is 0.10 μB per atom, changes by +1.39% when squeezed and by −1.68% when stretched, so d ln m/d ln V is −0.77. The net moment changes by +0.012 and −0.015 μB per formula unit.", "The remaining notes are on the crystal's structure and ground state.", "DFT often gives a metal weak moments that the real one lacks, so this one's may not be real."]}, "run_times": {"this_property": ["r²SCAN relaxation in a fixed cell, 3 runs (8 atoms, 500 k-points, spin-polarised): from 7 s (1 step) to 23 s (3 steps) on 16 vCPUs, summing to 52 s."]}}